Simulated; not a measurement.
{"formula": "WO3", "space_group": "Pbcm", "property": "thermal expansion", "method": {"name": "harmonic phonons by finite displacements in r²SCAN", "program": "Our DFT code for the forces and phonopy 4.13 for the interpolation, with our own scripts for the force constants and sums", "known_error": "In our tests of r²SCAN, 11 of 136 crystals with a measured structure had an imaginary mode, and in 7 crystals whose lowest mode was at 20i to 73i cm⁻¹, VASP's lay within 9 cm⁻¹ of it."}, "notes": ["The values leave out spin–orbit coupling.", "The remaining notes are on the crystal's structure and ground state.", "A real form can lie above another if it is made at high pressure or temperature. DFT can also misrank two forms, as r²SCAN puts rutile above anatase, and hcp Co above bcc.", "The gap in r²SCAN is typically 20 to 30% too narrow, by our tests."], "caution": "Some of these results are doubtful; see the notes after them.", "values": {"mean_linear_expansion_at_300_K_1e-6_per_K": null}, "structure": {"cell": {"a": 3.874, "b": 7.728, "c": 7.461}, "sites": [["W", "4d", 0.0495, 0.2182, 0.25], ["O", "4c", 0.9957, 0.25, 0], ["O", "4d", 0.005, 0.9905, 0.25], ["O", "4d", 0.4958, 0.7374, 0.25]], "relaxed_in": "r²SCAN", "starting_structure": "a calculated one from the Materials Project"}, "ground_state": {"method": "r²SCAN", "program": "our DFT code", "energy_above_hull_meV_per_atom": 7, "magnetic_order": "none"}, "notes_on_the_results": {"notes": ["No expansion was calculated, since the quasi-harmonic approximation needs every phonon to be real.", "There are imaginary modes at 4 of the 8 wavevectors that were calculated. The lowest calculated mode is 54i cm⁻¹ at Γ. It has 100% of its kinetic energy on O. O moves furthest. So the crystal would distort at 0 K, unless zero-point motion prevents it. Heat can make such a structure stable, which harmonic phonons can't show.", "The remaining notes are on the crystal's structure and ground state.", "The crystal's relaxation began in space group P2_1/c with 16 atoms in the primitive cell, and ended within 0.03 Å of the higher symmetry of space group Pbcm.", "The crystal lies 7 meV per atom above another structure of this formula, a measured one (COD 2106293) in space group P-1."]}, "run_times": {"this_property": ["Our DFT code, r²SCAN single point (16 atoms, 128 k-points): 18 s on 4 vCPUs (AMD EPYC).", "Our DFT code, r²SCAN single point, 64 runs: from 9 s (16 atoms, 128 k-points) to 29 s (32 atoms, 4×4×4 k-mesh) on 16 vCPUs, summing to 21 min.", "Our DFT code, r²SCAN DFPT permittivity and Born charges with their ground state (16 atoms, 72 k-points, further k-points of its own for the field's response): 60 s on 16 vCPUs (AMD EPYC).", "phonopy, phonon spectrum and thermal properties from given force constants (16 atoms): 4 s on 4 vCPUs (AMD EPYC).", "phonopy, phonon density of states from given force constants (16 atoms): 2 s on 4 vCPUs (AMD EPYC).", "Together these used 6.0 vCPU-hours."]}}